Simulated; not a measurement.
{"formula": "Ti4CrAu3", "space_group": "P4/mmm", "property": "plasma frequency and Fermi velocity", "method": {"name": "r²SCAN", "program": "The DFT code and BoltzTraP2 26.3.1", "known_error": "In our tests on 28 metals, its plasma frequencies missed the measured ones by 13% in the median and were mostly too high, most of all in the magnets Fe and FeSn, at 1.7 and 2.6 times the measured."}, "notes": ["BoltzTraP2 interpolated the bands from 578 irreducible k-points. The sums over the Fermi surface are at 300 K, without spin–orbit coupling. The plasma frequency is Drude's, unscreened. All electrons are taken to have one mean free path λ, which isn't calculated. Correlations that make electrons heavier are left out.", "These are the figures of the magnetic order that is given, and can change much with that order.", "The remaining notes are on the crystal's structure and ground state.", "r²SCAN puts the magnetic metals Cr, Fe and Co too low in energy beside many of their compounds, so one that has been made can seem unstable, most of all where that element is among its competing phases.", "r²SCAN can give a metal moments that are too large, or that the real one lacks, and can choose the wrong order."], "caution": "The crystal's structure or ground state is in some doubt; see the notes after the results.", "structure": {"cell": {"a": 3.025, "c": 14.266}, "sites": [["Ti", "2g", 0, 0, 0.1054], ["Ti", "2g", 0, 0, 0.3678], ["Cr", "1c", 0.5, 0.5, 0], ["Au", "1d", 0.5, 0.5, 0.5], ["Au", "2h", 0.5, 0.5, 0.2312]], "relaxed_in": "r²SCAN", "starting_structure": "a calculated one from the Alexandria database"}, "values": {"plasma_frequency_eV": 3.86, "rms_fermi_velocity_1e5_m_per_s": 3.79, "resistivity_times_mean_free_path_1e-16_ohm_m2": 13.5, "lowest_plasma_frequency_eV": 1.56, "highest_plasma_frequency_eV": 4.6, "resistivity_times_mean_free_path_along_best_axis_1e-16_ohm_m2": 9.62, "resistivity_times_mean_free_path_along_worst_axis_1e-16_ohm_m2": 74.4}, "ground_state": {"method": "r²SCAN", "program": "dft", "energy_above_hull_meV_per_atom": 67, "magnetic_order": "antiferromagnetic", "kind_of_order_is_decided_in_this_method": false}, "notes_on_the_results": {"notes": ["The plasma frequency is 4.60 eV in the ab plane and 1.56 along c, with a root mean square of 3.86. On their own k-mesh, these sums have 0.65 states per eV and atom at the Fermi level.", "The resistivity times λ is 9.62 × 10⁻¹⁶ Ω m² in the ab plane and 74.4 along c, with a harmonic mean of 13.5.", "The remaining notes are on the crystal's structure and ground state.", "The magnetic order is undecided, since the lowest states are too close to rank with confidence."]}, "run_times": {"this_property": ["r²SCAN single point with band energies, 8 runs (16 atoms, 338 k-points, spin-polarised): from 39 s (bands at 49 k-points) to 1.9 min (bands at 320 k-points) on 16 vCPUs (AMD EPYC), summing to 10 min.", "BoltzTraP2, band interpolation and Boltzmann transport, 4 runs (16 atoms): from 6 s (24 bands, 49 irreducible k-points) to 14 s (26 bands, 578 irreducible k-points) on 4 vCPUs (AMD EPYC), summing to 39 s.", "Together these used 2.8 vCPU-hours."]}}